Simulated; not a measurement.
{"formula": "Zr2TaPd", "space_group": "P4/mmm", "property": "plasma frequency and Fermi velocity", "method": {"name": "r²SCAN", "program": "The DFT code and BoltzTraP2 26.3.1", "known_error": "In our tests on 28 metals, its plasma frequencies missed the measured ones by 13% in the median and were mostly too high, most of all in the magnets Fe and FeSn, at 1.7 and 2.6 times the measured."}, "notes": ["BoltzTraP2 interpolated the bands from 252 irreducible k-points. The sums over the Fermi surface are at 300 K, without spin–orbit coupling. The plasma frequency is Drude's, unscreened. All electrons are taken to have one mean free path λ, which isn't calculated. Correlations that make electrons heavier are left out."], "values": {"plasma_frequency_eV": 5.05, "rms_fermi_velocity_1e5_m_per_s": 4.82, "resistivity_times_mean_free_path_1e-16_ohm_m2": 9.97, "lowest_plasma_frequency_eV": 4.08, "highest_plasma_frequency_eV": 5.47, "resistivity_times_mean_free_path_along_best_axis_1e-16_ohm_m2": 8.79, "resistivity_times_mean_free_path_along_worst_axis_1e-16_ohm_m2": 13.6}, "structure": {"cell": {"a": 3.319, "c": 7.033}, "sites": [["Zr", "2g", 0, 0, 0.254], ["Ta", "1c", 0.5, 0.5, 0], ["Pd", "1d", 0.5, 0.5, 0.5]], "relaxed_in": "r²SCAN", "starting_structure": "a calculated one from the Alexandria database"}, "ground_state": {"method": "r²SCAN", "program": "dft", "energy_above_hull_meV_per_atom": 63, "magnetic_order": "none"}, "notes_on_the_results": {"notes": ["The plasma frequency is 5.47 eV in the ab plane and 4.08 along c, with a root mean square of 5.05. On their own k-mesh, these sums have 0.81 states per eV and atom at the Fermi level.", "The resistivity times λ is 8.79 × 10⁻¹⁶ Ω m² in the ab plane and 13.6 along c, with a harmonic mean of 9.97."]}, "run_times": {"this_property": ["r²SCAN single point with band energies, 3 runs (4 atoms, 576 k-points): from 12 s (bands at 105 k-points) to 21 s (bands at 320 k-points) on 4 vCPUs (AMD EPYC), summing to 48 s.", "BoltzTraP2, band interpolation and Boltzmann transport, 2 runs (4 atoms, 5 bands): 5 s (105 irreducible k-points) and 6 s (252 irreducible k-points) on 4 vCPUs (AMD EPYC).", "Together these used 3.9 vCPU-minutes."]}}